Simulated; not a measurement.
{"formula": "BiGa2AlO6", "space_group": "C2/c", "property": "electric field gradients and quadrupole couplings", "method": {"name": "r²SCAN", "program": "dft", "known_error": "In our tests on 74 crystals, 83 quadrupole couplings of various elements lay typically 10% from the measured ones, and within 25% four times in five, though small ones can be far off."}, "notes": ["The gradients are for atoms at rest. Vzz is the tensor's principal value of largest size. A coupling is the size of eQVzz/h, for the isotope's tabulated quadrupole moment Q (Stone, IAEA, INDC(NDS)-0833, 2021, and for Bi arXiv:2503.19488). A site's number counts its element's sites in the structure's order. The gradients are calculated with harder PAW data than usual, which can change the gradients at elements other than Bi by about a tenth.", "Spin–orbit coupling is left out, which can move the gradients at and beside Bi. In our tests it moved some heavy elements' by next to nothing, and Bi's in Bi₂Se₃ by over half.", "The remaining notes are on the crystal's structure and ground state.", "With spin–orbit coupling a gap in r²SCAN is usually too narrow, so it needn't be nearer the real one than the gap without."], "caution": "Some of these results are doubtful; see the notes after them.", "structure": {"cell": {"a": 11.132, "b": 8.834, "c": 6.272, "beta": 118.82}, "sites": [["Bi", "4e", 0, 0.2172, 0.25], ["Ga", "8f", 0.2034, 0.4414, 0.1716], ["Al", "4e", 0, 0.8258, 0.25], ["O", "8f", 0.0979, 0.2777, 0.0137], ["O", "8f", 0.112, 0.0778, 0.6749], ["O", "8f", 0.1553, 0.417, 0.4237]], "relaxed_in": "r²SCAN", "starting_structure": "a calculated one from the Alexandria database"}, "values": {"sites": {"Bi": {"Vzz_1e21_V_per_m2": 27.4, "asymmetry": 0.47, "Vzz_axis": "at 89° to its shortest bond (to O)", "isotope": "209Bi", "quadrupole_coupling_size_MHz": 279, "highest_NQR_line_MHz": 45.7}, "Ga": {"Vzz_1e21_V_per_m2": 9.52, "asymmetry": 0.41, "isotope": "69Ga", "quadrupole_coupling_size_MHz": 39.4, "highest_NQR_line_MHz": 20.2}, "Al": {"Vzz_1e21_V_per_m2": 1.83, "asymmetry": 0.63, "isotope": "27Al", "quadrupole_coupling_size_MHz": 6.49, "highest_NQR_line_MHz": 1.82}, "O1": {"Vzz_1e21_V_per_m2": 4.65, "asymmetry": 0.91, "isotope": "17O", "quadrupole_coupling_size_MHz": 2.88, "highest_NQR_line_MHz": 0.774}, "O2": {"Vzz_1e21_V_per_m2": 5.71, "asymmetry": 0.55, "isotope": "17O", "quadrupole_coupling_size_MHz": 3.54, "highest_NQR_line_MHz": 1.01}, "O3": {"Vzz_1e21_V_per_m2": -9.47, "asymmetry": 0.29, "isotope": "17O", "quadrupole_coupling_size_MHz": 5.86, "highest_NQR_line_MHz": 1.73}}}, "ground_state": {"method": "r²SCAN", "program": "dft", "energy_above_hull_meV_per_atom": 117, "magnetic_order": "none"}, "notes_on_the_results": {"notes": ["By Löwdin's projections, Bi's p orbital along the axis of Vzz holds 0.46 electrons, and the two across it 0.50 each on average. These counts move charge from anions to cations, so they compare only between sites with like neighbours, and to about 0.03 electron. In our tests an imbalance of under 0.2 electron followed the gradient poorly.", "Where the asymmetry is near 1, Vzz's sign and axis say little.", "The remaining notes are on the crystal's structure and ground state.", "Without spin–orbit coupling, a wide gap in r²SCAN of an oxide of Bi is typically within about 10% of the measured edge of absorption."]}, "run_times": {"this_property": ["r²SCAN single point with electric field gradients (20 atoms, 144 k-points, 800 eV cutoff): 28 s on 16 vCPUs (AMD EPYC).", "r²SCAN single point (20 atoms, 144 k-points): 10 s on 16 vCPUs (AMD EPYC).", "Together these used 10 vCPU-minutes."]}}